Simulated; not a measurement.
{"formula": "Ge2SiS4", "space_group": "P2_1/c", "property": "point defect", "of": {"defect": "Ge on Si's site"}, "method": {"name": "r²SCAN+rVV10 supercell at one k-point, searched from several starting structures in PBEsol, corrected for its size, and set against HSE06's band edges", "program": "VASP 6.6.1, with our DFT code for the band edges and the permittivity, and pydefect 0.10.1 for the correction", "known_error": "This sort of defect wasn't checked systematically, but donors' levels deeper than 0.1 eV were 0.4 eV from measured ones on average, and anion vacancies' 0.6 eV, and localised holes were up to 0.8 eV too deep; formation energies were 0.5 eV off for Schottky and Frenkel pairs, nearly all in halides, and a like calculation of neutral oxygen vacancies was 0.8 eV off."}, "notes": ["Charges from +2 to −2 were calculated, in a supercell of 56 atoms whose images lie 10.9 Å apart. There, at one mean-value k-point, away from Γ, VASP relaxed 18 defect structures with PBEsol, and then, with r²SCAN+rVV10, the best at each charge that the defect held. A relaxation stops, often at its first step in the second functional, once it is predicted to gain under 4 meV more in the first or 8 meV in the second, and that gain is counted. One that runs out of steps may have up to 50 meV left. The size correction (after Kumagai and Oba) uses a static permittivity of 11.1 to 12.5 by axis.", "The remaining notes are on the crystal's structure and ground state.", "The gap in r²SCAN+rVV10 is typically 20 to 30% too narrow, by our tests."], "caution": "Some of these results are doubtful; see the notes after them.", "structure": {"cell": {"a": 8.015, "b": 8.38, "c": 10.923, "beta": 117.37}, "sites": [["Ge", "4e", 0.0347, 0.1679, 0.2803], ["Ge", "4e", 0.4754, 0.747, 0.9026], ["Si", "4e", 0.1997, 0.7179, 0.5298], ["S", "4e", 0.0659, 0.1902, 0.6043], ["S", "4e", 0.1939, 0.6237, 0.7101], ["S", "4e", 0.2487, 0.5411, 0.4064], ["S", "4e", 0.4319, 0.6296, 0.0857]], "relaxed_in": "r²SCAN+rVV10", "starting_structure": "a guess, made by putting other elements into another crystal's structure, and relaxing or resizing it with learned potentials"}, "values": {"host_band_gap_eV": 3.04, "stable_charges": [1, 0, -2], "transition_levels": [{"charges": "+1/0", "above_valence_band_eV": 0.18, "below_conduction_band_eV": 2.87}, {"charges": "0/-2", "above_valence_band_eV": 2.05, "below_conduction_band_eV": 0.99}], "formation_energy_with_fermi_level_at_valence_band_top_eV": {"+2": 0.43, "+1": 0.0, "0": 0.17, "-1": 2.65, "-2": 4.28}, "formation_energy_with_fermi_level_in_mid_gap_eV": 0.17, "growth_for_these_energies": {"favours_the_defect": "most", "chemical_potentials_from_elements_at_0_K_eV": {"Ge": 0.0, "Si": -1.06}, "in_equilibrium_with": ["the phases into which the crystal would decompose, in its place", "solid GeSiS₄ from Alexandria", "solid GeS₂ from the Materials Project"]}, "opposite_growth": {"chemical_potentials_from_elements_at_0_K_eV": {"Ge": 0.0, "Si": -1.06}, "in_equilibrium_with": ["the phases into which the crystal would decompose, in its place", "solid GeSiS₄ from Alexandria", "solid SiS₂ from the Materials Project"], "adds_to_formation_energy_eV": 0.01}, "unpaired_electrons": {"+1": 1, "0": 0, "-2": 0}, "capture_of_a_carrier": {"charge_before": -2, "captures": "hole", "zero_phonon_line_eV": 1.62, "relaxation_energy_eV": 0.65, "mean_phonon_energy_meV": 18, "huang_rhys_factor": 35.6, "classical_barrier_to_nonradiative_capture_eV": 0.37, "emission_peak_if_radiative_eV": 0.98, "emission_width_at_300_K_eV": 0.44}}, "ground_state": {"method": "r²SCAN+rVV10", "program": "our DFT code", "energy_above_hull_meV_per_atom": 56, "magnetic_order": "none"}, "notes_on_the_results": {"notes": ["Aligned by the mean electrostatic potential, HSE06's valence-band top lies 0.28 eV below r²SCAN+rVV10's, and its conduction-band bottom 0.27 eV above r²SCAN+rVV10's, whose gap is 2.49 eV with the supercell's settings. Unless it is said below, a deep level stays put while those edges move, so its depth changes by that edge's shift.", "At the level (+1/0) the hole is localised on and around one Ge (one with 3 S neighbours). Its energy is taken from the orbital that it empties, in the distorted cell with that orbital filled, since r²SCAN would spread it out, and moves with the valence-band top from r²SCAN to HSE06. In our tests holes that spread this far over their neighbours came out 0.2 to 0.3 eV too deep in a cell of the usual size. The level (0/−2) takes more than one electron at once (negative U), and there the charge −1 lies 0.43 eV higher.", "At a charge of 0, it has 4 S at 2.19 to 2.26 Å, where Si had 4 S at 2.10 to 2.16 Å. At a charge of −2, it has 3 S at 2.32 to 2.47 Å, where Si had 4 S at 2.10 to 2.16 Å (of which 1 S is now 2.89 Å away), and lies 0.7 Å off the site, and one Ge atom has moved 1.3 Å towards the defect's site. At a charge of +1 the defect has the localised hole. 32% of its orbital is on one Ge, with 47% in all on three S nearby. The Ge's 3 bonds to S, of 2.38 to 2.58 Å, shorten by between 0.04 and 0.16 Å. The Ge moves 0.30 Å relative to those neighbours. Of the atoms that hold it, one Ge and one S close from 3.45 to 2.92 Å.", "At a charge of +2 it or the atoms near it can rearrange, but the best such structure that was found misses being stable by 0.43 eV where it comes nearest: it has 4 S at 2.16 to 2.32 Å, where Si had 4 S at 2.10 to 2.16 Å, and lies 0.7 Å off the site, and 2 Ge atoms have moved 0.8 Å off their sites, and two S have formed a bond of 2.13 Å.", "These energies put the crystal 56 meV per atom above its competing phases of other formulas, so it is taken as level with them, which narrows the chemical potentials' range or fixes them.", "At a charge of −2 the defect can capture a hole from the valence-band top, which frees 1.62 eV. The atoms then move, by 7.0 amu^½ Å in mass-weighted distance, and give 0.65 eV to phonons, so the emission peaks at 0.98 eV. Of that relaxation, 0.09 eV is the correction for the cell's size, mostly for the ions' polarisation beyond it. The motion and its forces are only those within the cell. By the forces that set off that motion, the phonons' mean energy is 18 meV, and so the Huang–Rhys factor is 36. That makes the band 0.25 eV wide at half its height in the cold, and 0.44 eV at 300 K. The two states' parabolas cross 0.37 eV up, which is the classical barrier to capture without light. Any error in HSE06's gap passes into these energies. This capture is at the level (−1/−2), 1.62 eV above the valence-band top and 1.42 eV below the conduction-band bottom. That isn't among the levels above, since the state at a charge of −1 misses being stable by 0.43 eV where it comes nearest. In that state, with one unpaired electron and 70% of the atoms' spin on one Ge and two S, it has 4 S at 2.29 to 2.48 Å, where Si had 4 S at 2.10 to 2.16 Å, and lies 0.3 Å off the site, and one Ge atom has moved 0.9 Å towards the defect's site. Stiff modes rule the phonons' mean energy, so the Huang–Rhys factor is a lower bound. In our tests in GaN, this method's emission peaks were 0.15 to 0.9 eV too low.", "With the Fermi level less than 0.91 eV below the conduction-band bottom its energy is below zero, so it would form until it had pushed the Fermi level back. No growth is in equilibrium with so unstable a crystal. Its own atoms' chemical potentials are on average 0.06 eV higher than those that are used, and one element's may be many times that, which would shift the formation energies, but not the levels.", "At a charge of +1 the hole is no deeper than so loose a carrier can come out too deep, so it may not be localised at all. An electron that might trap itself beside it wasn't sought. Only the nearest neighbours are listed, so longer bonds may be left out. HSE06 often makes so wide a gap too narrow, by a few tenths of an eV or, in the widest, by over 2 eV, so levels may lie further from one edge or both than is given, and one just inside the true gap may be missed. The edges' error also passes into the formation energies of charged states, and of those with a shallow or localised carrier."]}, "run_times": {"this_property": ["Our DFT code, r²SCAN single point (28 atoms, 16 k-points): 12 s on 4 vCPUs (AMD EPYC).", "Our DFT code, r²SCAN single point (28 atoms, 60 k-points): 12 s on 16 vCPUs (AMD EPYC).", "Our DFT code, r²SCAN single point with band energies, 3 runs (28 atoms, 16 k-points): from 14 s (bands at 34 k-points) to 20 s (bands at 50 k-points) on 16 vCPUs (AMD EPYC), summing to 51 s.", "Our DFT code, HSE06 single point with band energies (28 atoms, 20 k-points, bands at 3 k-points): 3.9 min on 32 vCPUs (AMD EPYC).", "Our DFT code, r²SCAN single point with band energies (28 atoms, 30 k-points, bands at 4 k-points): 8 s on 16 vCPUs (AMD EPYC).", "Our DFT code, r²SCAN DFPT Γ-point phonons, permittivity and Born charges with their ground state (28 atoms, 24 k-points, further k-points of its own for the field's response): 1.9 min on 16 vCPUs (AMD EPYC).", "pydefect, finite-size charge corrections, 23 runs: 2 to 3 s each on 4 vCPUs (AMD EPYC), summing to 48 s.", "Its runs, timed or not, include those on the perfect crystal, and any on an element, but not those behind its hull of competing phases."]}}